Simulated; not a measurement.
{"formula": "TaIrSe4", "space_group": "Pmn2_1", "property": "spin–orbit splittings at the band edges", "method": {"name": "r²SCAN with spin–orbit coupling", "program": "dft", "known_error": "In our tests on 11 semiconductors with no atom heavier than tellurium, r²SCAN's split-off energies were typically 5% under the measured ones (in Carrier and Wei, arXiv:cond-mat/0403409), while its gaps are usually too narrow, and its spin splittings have had only one test against measurement (Sakano et al., arXiv:1205.3005)."}, "notes": ["The bands, and so the gap, were made self-consistent with spin–orbit coupling, with no atom moved.", "Coordinates of k are in the reciprocal axes of the conventional cell."], "caution": "Some of these results are doubtful; see the notes after them.", "structure": {"cell": {"a": 3.6, "b": 11.702, "c": 12.495}, "sites": [["Ir", "2a", 0, 0.0337, 0], ["Ir", "2a", 0, 0.2483, 0.4945], ["Ta", "2a", 0, 0.5509, 1.0028], ["Ta", "2a", 0, 0.7644, 0.4941], ["Se", "2a", 0, 0.062, 0.3943], ["Se", "2a", 0, 0.1839, 0.856], ["Se", "2a", 0, 0.3467, 0.1079], ["Se", "2a", 0, 0.3966, 0.6408], ["Se", "2a", 0, 0.5605, 0.3904], ["Se", "2a", 0, 0.6961, 0.8612], ["Se", "2a", 0, 0.8476, 0.0996], ["Se", "2a", 0, 0.9121, 0.6337]], "relaxed_in": "r²SCAN+rVV10", "starting_structure": "a guess, made by putting other elements into another crystal's structure, and relaxing or resizing it with learned potentials"}, "values": {"r²SCAN_gap_without_the_coupling_eV": 0.34, "r²SCAN_gap_with_the_coupling_eV": 0.3, "valence_top_at": "near k = (0, 0.04, 0)", "conduction_bottom_at": "near k = (0, 0.08, 0)", "valence_spin_splitting_meV": 7, "valence_spin_splitting_coefficient_α_eV_Å": 0.16, "conduction_spin_splitting_meV": 17, "conduction_spin_splitting_coefficient_α_eV_Å": 0.24}, "ground_state": {"method": "r²SCAN+rVV10", "program": "dft", "energy_above_hull_meV_per_atom": 0, "magnetic_order": "none"}, "notes_on_the_results": {"notes": ["r²SCAN's gap with the coupling, 0.30 eV, is well under HSE06's with spin–orbit coupling, 0.60, which can make the spin splittings many times too large.", "Without the coupling, neither edge is a threefold level that lies clear of the other bands, so no split-off energy is given.", "Spins at the valence edge: the band's two branches lie 6.5 meV apart. The edge lies 0.022 Å⁻¹ from Γ, where time reversal makes them meet, and 1.4 meV higher than the band there. Near Γ they part by 2αk, with a linear coefficient α of 0.16 eV Å across [0 0 1] and next to nothing along it. The spins circle round the point at right angles to k, in Rashba's pattern. Their component along any one axis makes up at most 60% of their squared length, with each direction of k weighted by its splitting squared. But the spin–orbit field that splits the branches keeps less to one axis than the spins do, since they follow it more fully along some axes than along others. The field's share, which is the largest α² over the sum of α² along α's three principal axes, is 56%, and counts as the overall share. Rashba's pattern makes up 99% of the spins' squared length, with the same weights.", "Spins at the conduction edge: the band's two branches lie 17 meV apart. The edge lies 0.045 Å⁻¹ from Γ, where time reversal makes them meet, and 7.0 meV lower than the band there. Near Γ they part by 2αk, with a linear coefficient α of 0.24 eV Å along [0 1 0], 0.19 along [1 0 0], and next to nothing at right angles to both. The spins turn the opposite way to k as k goes round the point, in Dresselhaus's pattern. Their component along any one axis makes up at most 64% of their squared length, with each direction of k weighted by its splitting squared. Rashba's pattern makes up 2% of the spins' squared length, with the same weights.", "The remaining notes are on the crystal's structure and ground state.", "The ground state's band edges weren't searched for again with spin–orbit coupling, so its gap with that may be too wide.", "In r²SCAN+rVV10, a gap as narrow as this crystal's is often half the real one, or less."]}, "run_times": {"this_property": ["r²SCAN single point (24 atoms, 16 k-points): 25 s on 4 vCPUs (AMD EPYC).", "r²SCAN single point (24 atoms, 108 k-points): 41 s on 16 vCPUs (Intel Xeon).", "r²SCAN single point with band energies, 2 runs (24 atoms, 60 k-points): 23 s (bands at 11 k-points) and 73 s (bands at 88 k-points) on 16 vCPUs (AMD EPYC).", "r²SCAN+SOC single point with band energies (24 atoms, 32 k-points, with a search for the band edges over many further k-points): 4.4 min on 16 vCPUs (AMD EPYC).", "Together these used 1.8 vCPU-hours."]}}